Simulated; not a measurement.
{"formula": "AgZn4Ga", "space_group": "C2/c", "property": "optical response and colour of a metal", "method": {"name": "r²SCAN", "program": "dft", "known_error": "In our tests on 21 metals, its reflectance near 633 nm missed the measured one by 4 percentage points in the median, but by 19 to 28 in copper, TiN and AuAl₂, and in an earlier test by 38 in VN."}, "notes": ["The spectrum is that of independent particles, without local fields or spin–orbit coupling. The free electrons' damping isn't calculated, but taken as 0.1 eV. The transitions between bands are smeared by 0.1 eV, and their lifetimes, which would smooth peaks and dips, are left out.", "A reflectance is a flat surface's at normal incidence, and the colour is that of its mirror reflection in daylight. They and ε are means over polarisations. The film is free-standing and has that mean ε, and the sunlight is AM1.5G. The sphere is far smaller than the wavelength, and a value for a range is a mean over photon energy.", "The lowest plasmon is taken as the first energy at which ε₁ rises through zero with an ε₂ under 2, or under 5 if that zero is sharp. The strongest peak of energy loss can lie far higher. Over 8 eV ε₁ often grazes zero, so the plasmon can be many eV wide, and another zero could have counted. Its energy hasn't been tested against measurement."], "structure": {"cell": {"a": 5.529, "b": 13.133, "c": 5.358, "beta": 102.25}, "sites": [["Ag", "4e", 0, 0.1503, 0.25], ["Zn", "8f", 0.2466, 0.4964, 0.9857], ["Zn", "8f", 0.2454, 0.3286, 0.2541], ["Ga", "4e", 0, 0.6592, 0.25]], "relaxed_in": "r²SCAN", "starting_structure": "a calculated one from the Alexandria database"}, "values": {"unscreened_plasma_energy_of_free_electrons_eV": 6.89, "least_unscreened_plasma_energy_over_polarisations_eV": 6.31, "polarisation_of_plasmon_and_onset": "in the direction in which the crystal conducts best", "lowest_plasmon_eV": 11.94, "interband_onset_eV": null, "reflectance_percent": {"450 nm": 82, "550 nm": 81, "633 nm": 80, "650 nm": 80}, "permittivity_at_633_nm": {"ε1": -32, "ε2": 34}, "interband_ε2": {"0.5 eV": 121, "0.75 eV": 88, "1 eV": 60, "1.25 eV": 53, "1.5 eV": 54, "2 eV": 32, "3 eV": 9.6, "5 eV": 1.9}, "plasmonic_quality_−ε1/ε2_at_633_nm": 0.95, "colour_CIELAB": {"L*": 92, "a*": 0, "b*": -1, "C*": 1}, "sunlight_absorbed_by_an_opaque_piece_percent": 19, "daylight_through_a_10_nm_film_percent": 10, "width_of_hyperbolic_range_eV": 0.0, "absorption_of_a_small_sphere_in_water_um2_per_um3": {"400 to 700 nm": 5.8, "700 to 1350 nm": 1.9}, "mean_interband_ε2_from_800_to_2500_nm": 70}, "ground_state": {"method": "r²SCAN", "program": "dft", "energy_above_hull_meV_per_atom": 103, "magnetic_order": "none"}, "notes_on_the_results": {"notes": ["The free electrons' plasma energy is 6.89 eV (7.8 at 8° from c, 6.4 along b and 6.3 nearly perpendicular to the bc plane). The plasmon is given for light polarised in the direction in which the crystal conducts best. With the transitions between bands, the lowest plasmon lies at 11.94 eV, where that polarisation's ε₁ rises through zero and ε₂, with the free electrons' part, is 0.81.", "For light polarised in the direction in which the crystal conducts best, the ε₂ of the transitions between bands is already over 1 at 0.3 eV, the lowest energy that is looked at, so no onset is given. A clear window, in which it stays under 1 just above the plasmon, is looked for only where the plasmon lies under 5 eV.", "At 633 nm, depending on the polarisation, the reflectance runs from 76 to 83%, a contrast of 7 points.", "The absorption of a small sphere of it in water has no strong, clear peak between 0.5 and 5 eV, but rises to 128 μm² per μm³ by 5 eV. The sphere's plasmon needs ε₁ near −3.5 and a small ε₂."]}, "run_times": {"this_property": ["r²SCAN single point with independent-particle optics (12 atoms, 336 k-points, 140 bands, k·p interpolation between the k-points): 67 s on 16 vCPUs (Intel Xeon)."]}}